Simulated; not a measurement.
{"formula": "Nb7Ru6B8", "space_group": "P6/m", "property": "orbital make-up of the electronic states", "method": {"name": "r²SCAN, with Löwdin's projections of the states", "program": "our DFT code", "known_error": "In our tests on 61 crystals, our DFT code and VASP agreed within 0.05 eV on a centre and 1 point on a share nine times in ten, but another choice of orbitals often changes a share by 10 to 60% of itself, and typically moves a centre by 0.1 eV, or by 0.3 for an early metal's d and 0.7 for a metal's p."}, "notes": ["Our DFT code projects the states on free atoms' orbitals, made orthogonal by Löwdin's method, and our own script averages over energy, so counts and shares are approximate.", "A shell's centre is the mean energy of the middle 80% of its filled states, over all its element's atoms, and its marks are the means around their 10% and 90% points. Its count includes its share of the bonds, so a formally empty shell has one too.", "Energies are from the Fermi level, and states are counted down to −12 eV, or −17 for Nb 4d and B 2p. A shell may have gaps between its marks, so its centre is a mean and needn't be a level. Weight in a distant band can pull a mark far out, and the centre too.", "Densities of states are of both spins, and are converged to about 5%, except beside narrow peaks and in dips. Those at the Fermi level are averaged over about 0.1 eV, so beside a steep edge they take in its tail.", "The rest of the states lies in shells that aren't named, such as most elements' outer s, or in no orbital, as between the atoms. Most metals' empty p shells aren't projected on, so their neighbours' counts and shares take in part of that weight."], "structure": {"cell": {"a": 9.548, "c": 3.111}, "sites": [["Nb", "1a", 0, 0, 0], ["Nb", "6j", 0.0863, 0.3629, 0], ["Ru", "6k", 0.1543, 0.6404, 0.5], ["B", "2c", "1/3", "2/3", 0], ["B", "6k", 0.0653, 0.8467, 0.5]], "relaxed_in": "r²SCAN", "starting_structure": "a calculated one from the Materials Project"}, "values": {"filled_shells": {"Nb 4d": {"electrons_per_atom": 4.1, "centre_eV": -3.6, "lower_mark_eV": -7.5, "upper_mark_eV": -1.0}, "Ru 4d": {"electrons_per_atom": 7.2, "centre_eV": -3.32, "lower_mark_eV": -5.8, "upper_mark_eV": -1.3}, "B 2p": {"electrons_per_atom": 2.5, "centre_eV": -4.83, "lower_mark_eV": -8.3, "upper_mark_eV": -2.1}}, "states_at_the_fermi_level_per_eV_per_atom": 0.39, "mean_states_per_eV_per_atom_in_ranges_from_the_fermi_level": {"−1.5 to 0 eV": 0.37, "−0.3 to 0 eV": 0.38, "0 to 0.3 eV": 0.35, "0 to 1.5 eV": 0.61}, "shares_at_the_fermi_level_percent": {"Nb 4d": 50, "Ru 4d": 39, "B 2p": 8, "the rest": 3}, "states_at_the_fermi_level_per_eV_per_atom_of_its_element": {"Nb 4d": 0.59, "Ru 4d": 0.53, "B 2p": 0.08}}, "ground_state": {"method": "r²SCAN", "program": "our DFT code", "energy_above_hull_meV_per_atom": 0, "magnetic_order": "none"}, "notes_on_the_results": {"notes": ["Within 1.5 eV of the Fermi level the density of states, per eV and atom and averaged over about 0.1 eV, is highest (0.83) at +0.95 eV. Within 1.5 eV of the Fermi level it is lowest (0.15) at −0.50 eV."]}, "run_times": {"this_property": ["Our DFT code, r²SCAN single point with density of states (21 atoms, 275 k-points, 1,344-point k-mesh for the density of states): 27 s on 16 vCPUs (AMD EPYC)."]}}